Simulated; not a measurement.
{"formula": "TlAlCl4", "space_group": "Pnma", "property": "band gap under pressure", "method": {"name": "r²SCAN+rVV10, from cells of slightly less and more volume with the shape and atoms relaxed, at 0 K", "program": "dft", "known_error": "In our tests of r²SCAN on nine mostly stiff crystals without moments, the gap's dE/d ln V was on average 1.0 eV from the measured one and its dE/dP 7 meV per GPa, though a soft crystal's error per GPa can be many times that."}, "notes": ["The slopes leave out spin–orbit coupling, which can change them.", "The remaining notes are on the crystal's structure and ground state.", "Without spin–orbit coupling, the gap in r²SCAN+rVV10 of a halide of Tl or Pb is typically about 10% too narrow.", "With spin–orbit coupling a gap in r²SCAN+rVV10 is usually too narrow, so it needn't be nearer the real one than the gap without."], "caution": "Some of these results are doubtful; see the notes after them.", "values": {"gap_slope_with_pressure_meV_per_GPa": 7.8, "gap_slope_with_log_volume_eV": -0.13, "least_direct_gap_slope_with_log_volume_eV": 0.04, "hydrostatic_bulk_modulus_GPa": 17.0}, "structure": {"cell": {"a": 10.573, "b": 6.932, "c": 9.211}, "sites": [["Tl", "4c", 0.1912, 0.25, 0.2069], ["Al", "4c", 0.0665, 0.25, 0.6878], ["Cl", "4c", 0.2368, 0.25, 0.5617], ["Cl", "4c", 0.3998, 0.25, 0.9435], ["Cl", "8d", 0.0689, 0.0009, 0.826]], "relaxed_in": "r²SCAN+rVV10", "starting_structure": "a calculated one from the Materials Project"}, "ground_state": {"method": "r²SCAN+rVV10", "program": "dft", "energy_above_hull_meV_per_atom": 0, "band_gap_eV": 5.17, "band_gap_with_spin_orbit_eV": 4.72, "magnetic_order": "none"}, "notes_on_the_results": {"notes": ["With 2% less and more volume (steps of 0.02 in ln V), and the shape and atoms relaxed, the pressure changes by +0.36 and −0.32 GPa, which is a bulk modulus of 17.0 GPa. Each 1% of volume changes a by 0.25%, b by 0.33% and c by 0.42%.", "The r²SCAN+rVV10 gap changes by +2 meV when squeezed and by −4 meV when stretched, so dE/d ln V is −0.13 eV and dE/dP is 7.8 meV per GPa.", "The least direct gap changes by −2 meV when squeezed and by −1 meV when stretched, so its dE/d ln V is 0.04 eV and its dE/dP is −2.2 meV per GPa. The two sides differ, so that slope is rough.", "A small strain leads to a lower energy, so the structure may be unstable, and these results are for it with its symmetry kept.", "A slope of under 1 eV in the volume is within the method's error, so even its sign is unsure."]}, "run_times": {"this_property": ["r²SCAN+rVV10 relaxation in a fixed cell, 8 runs (24 atoms, 60 k-points): from 11 s (1 step) to 40 s (5 steps) on 16 vCPUs (AMD EPYC), summing to 3.0 min.", "r²SCAN+rVV10 single point with band energies, 3 runs (24 atoms, 16 k-points): from 13 s (bands at 36 k-points) to 14 s (bands at 35 k-points) on 16 vCPUs (AMD EPYC), summing to 41 s.", "Together these used 58 vCPU-minutes."]}}